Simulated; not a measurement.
{"formula": "BaBiO(BO3)", "space_group": "C2/m", "property": "orbital make-up of the electronic states", "method": {"name": "r²SCAN, with Löwdin's projections of the states", "program": "our DFT code", "known_error": "In our tests on 61 crystals, our DFT code and VASP agreed within 0.05 eV on a centre and 1 point on a share nine times in ten, but another choice of orbitals often changes a share by 10 to 60% of itself, and typically moves a centre by 0.1 eV, or by 0.3 for an early metal's d and 0.7 for a metal's p."}, "notes": ["Our DFT code projects the states on free atoms' orbitals, made orthogonal by Löwdin's method, and our own script averages over energy, so counts and shares are approximate.", "A shell's centre is the mean energy of the middle 80% of its filled states, over all its element's atoms, and its marks are the means around their 10% and 90% points. Its count includes its share of the bonds, so a formally empty shell has one too.", "What a shell has below the lowest energy that is counted, as in the 2s bands of N, O and F, is left out, so its count can be short.", "Energies are from the valence-band top, and states are counted down to −12 eV, or −17 for Ba 5p and Bi 6s. A shell may have gaps between its marks, so its centre is a mean and needn't be a level. Weight in a distant band can pull a mark far out, and the centre too.", "The shares of the highest filled and the lowest empty state are means over any states that are degenerate with them. Those within 0.3 eV can differ, since a flatter band nearby can outweigh that state.", "The rest of the states lies in shells that aren't named, such as most elements' outer s, or in no orbital, as between the atoms. Most metals' empty p shells aren't projected on, so their neighbours' counts and shares take in part of that weight.", "The empty d shell of Ba is projected on for the shares, and not for the counts.", "The d shell of Ba is wide enough to take in part of the neighbours' states, so its weight in the filled states can be too high.", "These states are calculated without spin–orbit coupling, which would split Ba 5p and Bi 6p.", "The remaining notes are on the crystal's structure and ground state.", "With spin–orbit coupling a gap in r²SCAN is usually too narrow, so it needn't be nearer the real one than the gap without."], "caution": "The crystal's structure or ground state is in some doubt; see the notes after the results.", "values": {"filled_shells": {"Ba 5p": {"electrons_per_atom": 5.9, "centre_eV": -10.46, "lower_mark_eV": -10.6, "upper_mark_eV": -9.7}, "Bi 6s": {"electrons_per_atom": 1.7, "centre_eV": -8.06, "lower_mark_eV": -10.8, "upper_mark_eV": -1.3}, "Bi 6p": {"electrons_per_atom": 1.5, "centre_eV": -2.8, "lower_mark_eV": -5.8, "upper_mark_eV": -0.8}, "B 2p": {"electrons_per_atom": 1.0, "centre_eV": -4.24, "lower_mark_eV": -5.7, "upper_mark_eV": -3.1}, "O 2p": {"electrons_per_atom": 5.0, "centre_eV": -2.27, "lower_mark_eV": -5.4, "upper_mark_eV": -0.5}}, "shares_within_0.3_eV_of_the_valence_band_top_percent": {"O 2p": 79, "Bi 6s": 10, "Bi 6p": 7, "Ba 5d": 1, "the rest": 2}, "shares_within_0.3_eV_of_the_conduction_band_bottom_percent": {"Bi 6p": 54, "O 2p": 24, "Ba 5d": 8, "B 2p": 2, "the rest": 12}, "shares_of_the_highest_filled_state_percent": {"O 2p": 77, "Bi 6s": 12, "Bi 6p": 6, "Ba 5d": 2, "the rest": 2}, "shares_of_the_lowest_empty_state_percent": {"Bi 6p": 52, "O 2p": 23, "Ba 5d": 10, "B 2p": 2, "the rest": 12}}, "structure": {"cell": {"a": 13.175, "b": 5.163, "c": 6.571, "beta": 101.15}, "sites": [["Ba", "4i", 0.1755, 0, 0.2105], ["Bi", "4i", 0.4503, 0, 0.2396], ["B", "4i", 0.11, 0, 0.669], ["O", "4i", 0.0432, 0, 0.8062], ["O", "4i", 0.3431, 0, 0.9738], ["O", "8j", 0.1418, 0.2318, 0.5991]], "relaxed_in": "r²SCAN", "starting_structure": "a calculated one from the Open Quantum Materials Database"}, "ground_state": {"method": "r²SCAN", "program": "our DFT code", "energy_above_hull_meV_per_atom": 16, "magnetic_order": "none"}, "notes_on_the_results": {"notes": ["The highest energy at which Ba 5p holds most of the states is −10.25 eV, and the next band begins 0.85 eV above that.", "The remaining notes are on the crystal's structure and ground state.", "The crystal lies 16 meV per atom above another structure of this formula, one from the Materials Project in space group Pnma.", "Without spin–orbit coupling, a wide gap in r²SCAN of an oxide of Bi is typically within about 10% of the measured edge of absorption."]}, "run_times": {"this_property": ["Our DFT code, r²SCAN single point with density of states, 2 runs (14 atoms, 144 k-points, 1,296-point k-mesh for the density of states): 34 to 35 s each on 16 vCPUs (AMD EPYC).", "Of these, the runs added for the analysis of the shells (methods run: r²SCAN) used 9.1 vCPU-minutes.", "Of these, the runs added for the analysis of the band edges (methods run: r²SCAN) used 9.3 vCPU-minutes.", "A calculation may also rest on runs that weren't added for it."]}}